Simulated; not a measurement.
{"formula": "KGd2CuS4", "space_group": "Cmcm", "property": "band gap", "method": {"name": "HSE06, without phonons or spin–orbit coupling", "program": "dft", "known_error": "In our tests on 80 compounds of Cu or Ag, HSE06 missed the measured gap by 0.35 eV on average, and was usually too narrow."}, "notes": ["HSE06 with spin–orbit coupling isn't set up here for magnets.", "Coordinates of k are in the reciprocal axes of the conventional cell.", "The remaining notes are on the crystal's structure and ground state.", "r²SCAN can choose the wrong magnetic order, or give one to a crystal that really has none."], "values": {"band_gap_eV": 1.92, "gap_type": "indirect", "valence_top_at": "Γ", "conduction_bottom_at": "zone-boundary point k = (0, 1, 0)", "least_direct_gap_eV": 2.05, "least_direct_gap_at": "zone-boundary point k = (0, 1, 0)", "band_gap_with_spin_orbit_eV": null}, "structure": {"cell": {"a": 3.986, "b": 13.591, "c": 13.768}, "sites": [["K", "4c", 0, 0.1078, 0.25], ["Gd", "8f", 0, 0.3655, 0.0623], ["Cu", "4c", 0, 0.8366, 0.25], ["S", "4a", 0, 0, 0], ["S", "4c", 0, 0.4293, 0.25], ["S", "8f", 0, 0.263, 0.6127]], "relaxed_in": "r²SCAN", "starting_structure": "a calculated one from the Materials Project"}, "ground_state": {"method": "r²SCAN", "program": "dft", "energy_above_hull_meV_per_atom": 0, "band_gap_eV": 1.21, "magnetic_order": "antiferromagnetic"}, "run_times": {"this_property": ["HSE06 single point with band energies (16 atoms, 24 k-points, bands at 2 k-points, spin-polarised): 67 s on 16 vCPUs (AMD EPYC)."]}}